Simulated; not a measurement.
{"subject": "Si₃Ge with Al on 1.04% of the Si sites (3.8×10²⁰ cm⁻³)", "series": ["Dopants on 1.04% of the Si sites of Si₃Ge (3.8×10²⁰ cm⁻³)", "Al on Si in Si₃Ge"], "host": {"name": "Si₃Ge", "space_group": "P-4m2", "conventional_vectors_ang": {"a": [0.0, -3.886, 0.0], "b": [3.886, 0.0, 0.0], "c": [0.0, 0.0, 5.493]}, "about": "Its lattice was relaxed beforehand in our DFT code, with r²SCAN. It's an ordered model of an alloy whose real crystals are usually disordered.", "conduction_edge_at": "M", "valence_edge_at": "Γ"}, "cell": {"about": "One neutral dopant in a periodic cell with the undoped lattice, so the dopants form an ordered array, all of them substitutional, with no pairs, clusters or compensating defects. It doesn't show whether so much can be dissolved, or how much of it would be active in a real sample. In particular, one neutral dopant can't form a negative DX centre by taking another's electron.", "formula": "Ge32Si95Al", "nearest_dopants_apart_ang": 15.5, "vectors_ang": [[7.771, 7.771, 10.985], [7.771, -7.771, -10.985], [-7.771, 7.771, -10.985]]}, "structure": {"method": "r²SCAN in VASP 6.6.1 (our patched build), on a k-mesh of 3×3×3, through Γ, with our own optimiser. PBEsol first relaxed 12 starts with no symmetry in a cell of 64 atoms: the dopant on each of the 2 distinct sites, and on the best one or two, with its neighbours moved out or in, with a bond broken in either of two ways, and shaken. r²SCAN then relaxed the lowest few there, each with the symmetry that it nearly had, and the best once more with no symmetry and a bond stretched. The lowest, and up to three others that might be lower at this concentration, were then relaxed in this cell. A form with less symmetry is taken only if it's lower by about 0.03 eV. In r²SCAN, a dopant whose valence differs from the replaced atom's began with a moment, and unless one is given lost it, or was lower without it. A hybrid's own relaxation, which wasn't run, might trap a carrier that this leaves free.", "site": "Si 2g, beside 2 Si and 2 Ge", "point_group": "mm2", "keeps_the_site's_symmetry": true, "dopant's_move_ang": 0.01, "bonds_ang": ["Si 2.417", "Si 2.417", "Ge 2.433", "Ge 2.433"], "the_replaced_atom's_bonds_ang": ["Si 2.362", "Si 2.362", "Ge 2.396", "Ge 2.396"], "atoms_near_the_dopant_ang": ["Al 0.000 0.000 0.000", "Si 1.997 0.000 1.362", "Si -1.997 0.000 1.362", "Ge 0.000 -1.963 -1.437", "Ge 0.000 1.963 -1.437", "Si 1.961 -1.938 2.682", "Si -1.961 1.937 2.682", "Si 1.961 1.937 2.682", "Si -1.961 -1.938 2.682", "Si 0.000 3.886 -0.029", "Si 0.000 -3.887 -0.029", "Si 3.900 0.000 -0.002", "Si -3.900 0.000 -0.002", "Si -1.933 1.955 -2.824", "Si 1.933 -1.955 -2.824", "Si 1.933 1.955 -2.824", "Si -1.933 -1.955 -2.824"], "other_forms": [{"energy_over_it_eV": 0.18, "site": "Si 1c, beside 4 Si", "point_group": "-42m", "keeps_the_site's_symmetry": true, "dopant's_move_ang": 0.0, "bonds_ang": ["Si 2.415", "Si 2.415", "Si 2.415", "Si 2.415"]}], "notes": ["Another site or form lies close, and the other methods might prefer it."]}, "lattice_strain": {"method": "r²SCAN in VASP 6.6.1 (our patched build): the doped cell's stress, less the undoped cell's and corrected for the plane waves' cutoff and the forces left on its atoms, over the host's stiffness. This is the strain that would free the cell, to first order, averaged over the dopant's orientations. It includes the free carriers' own effect. The bands below are at the undoped lattice, and the gap's further change is the undoped host's under this strain, in r²SCAN.", "known_error": "Against measured lattices, for 17 dopants in Si, Ge, diamond, GaAs, GaSb and two oxides, the median error in the strain over the dopants' density was 0.25 Å³, or 9%, with every sign right, which passed our check. In those oxides, Nb's in SrTiO₃ was 1% too large, and Sn's in In₂O₃ 37% too small. It has no layered host.", "mean_linear_strain_percent": 0.063, "by_axis_percent": {"across c": 0.051, "along c": 0.088}, "linear_strain_over_the_dopants'_density_ang3": 1.68, "gap's_further_change_eV": 0.002}, "bands": {"method": "Each method is a self-consistent run in VASP 6.6.1 (our patched build) on the structure above, with a Gaussian smearing of 0.08 eV and no spin–orbit coupling. Our own script unfolds its orbitals by projecting them on the host's Bloch states. A doped cell's band edge is where most of the weight of the host's edge state has gone, so the dopant's own states may lie in the gap beyond it. Where the dopant splits degenerate states, an edge or valley is the mean of those that fold onto one k-point of the cell. Changes are from the same cell with no dopant, and an edge's own shift is against the mean potential at the cores of the host's atoms beyond the dopant's neighbours. A share on an atom is that of the weight within all the atoms' spheres. Carriers count as free where over half of their orbital (or 35%, if that gives a whole number of them) lies on the host's few states nearest the edge, or nearly all on its nearest dozen, and the edge itself holds some. Two filled orbitals that share one such state evenly count as one. The plane waves reach 330 eV, with the PAW files Al_GW, Ge_GW and Si_GW. The undoped host's Fermi surface for that many carriers comes from fine k-meshes of its primitive cell, in the same method, at 0 K, and gives the rigid bands' values. The unfolded band's shift and slope at 4 pairs of k-points then give the values with the dopant, and those with the same carriers in a uniform background in its place. Those points lie away from the array's Bragg planes, on HSE06's surface for the nearest of 0.5, 1, 2 or 3 carriers in the cell. An ordered array also slows an orbital just by mixing in the host's states that it folds nearby, as a random alloy wouldn't. So the slope is divided by that which the same mixture of up to 14 of the nearest would have in the rigid bands. The Fermi level and the edges keep the array's repulsion between those states, except among nearly level ones, whose mean is taken. The optical mass is ne²/ε₀ωp², with ωp unscreened, so a measured plasma edge lies lower by about √ε∞. It has no enhancement by phonons. None of these functionals has the carriers' dynamical screening, which narrows a real doped crystal's gap, and only the hybrid has part of their exchange. The array folds host states near the valence edge onto each other, and the dopant's self-consistent potential mixes them. The scattering potential is the root-mean-square matrix element between those that first become nearly level, about 0.25 eV from the edge and 0.49 Å⁻¹ apart, times the cell's volume. Where a second band is nearly level at the same wavevector, the mean includes the element with it too, which may be zero by symmetry. In the Born approximation the rate of scattering between them goes as its square. It isn't a mobility, and says nothing of scattering between other states. It's left out where the dopant mixes them strongly with further levels.", "known_error": "The masses missed our check against measured plasma energies: for 10 pairs of host and dopant, HSE06's median error was 32%, and the meta-GGAs' 19 to 34%. In HSE06, Mo in In₂O₃ got no mass, and counts as a miss. P in Ge was within 1%, Sn in In₂O₃ about 10% too light, C in GaAs 45% too heavy, and Nb in SrTiO₃ 65% too light. Two labs' masses for Al in ZnO themselves differ by a factor of 1.8. The rise of the absorption edge, or of the Fermi level over the valence edge, missed our check: for 10 donors in oxides and GaN, HSE06's was always above the measured one, by a median of 0.24 eV, or 82%, and the meta-GGAs' by 0.23 to 0.29 eV. It had the right order in 39 of the 41 pairs of one lab's samples that differ by over 0.05 eV. The gap's narrowing by carriers missed our check: for Si in β-Ga₂O₃ and Zn in GaAs, HSE06 gave only about 12% of that inferred from measurements, and the meta-GGAs about 5%. In our tests on F in ZnO and Al in Si, a cutoff of 620 eV with finer grids moved the meta-GGAs' change of gap, Fermi level and mass by at most 1%. For Al in 54 atoms of Si, a finer k-mesh moved HSE06's by 3%, 1% and under 1%. The array's shape matters. For 147 dopants in two shapes of cell, scaled to one concentration, r²SCAN's change of gap differed by a median of 0.012 eV (28% of it), and for one in ten by over 0.04 eV, or more than its own size. Between two shapes of cell, for 120 donors and acceptors in r²SCAN, the dopant's effect on the Fermi level differed by a median of 0.006 eV (2% of its depth), and for one in ten by over 0.04 eV (9%). Its effect on the mass differed by under 4% of the mass for nine in ten.", "r²SCAN, a meta-GGA": {"k_mesh": "4×4×4, shifted off Γ", "spin": "It was run without spin.", "outcome": "Each dopant gives 1 free hole to the host's valence band, or 3.8×10²⁰ cm⁻³.", "undoped_gap_eV": 0.553, "gap_change_eV": -0.045, "conduction_edge": {"shift_eV": 0.025, "weight_kept_percent": 99, "on_the_dopant_percent": 0.4}, "valence_edge": {"shift_eV": 0.069, "weight_kept_percent": 95, "on_the_dopant_percent": 1.7}, "next_valleys": [{"band": "conduction", "at": "0.33 of the way from Γ to Z", "from_the_edge_when_undoped_eV": 0.189, "change_eV": 0.002}], "free_holes": {"with_the_dopant": {"fermi_level_below_the_valence_edge_eV": 0.179, "fermi_level_below_the_conduction_edge_eV": 0.687, "optical_mass_in_electron_masses": 0.329, "unscreened_plasma_energy_eV": 1.26}, "undoped_in_a_uniform_background": {"gap_change_eV": 0.008, "fermi_level_below_the_valence_edge_eV": 0.187, "optical_mass_in_electron_masses": 0.319, "unscreened_plasma_energy_eV": 1.28}, "undoped_with_rigid_bands": {"fermi_level_below_the_valence_edge_eV": 0.187, "optical_mass_in_electron_masses": 0.318, "optical_mass_by_axis": {"across c": 0.319, "along c": 0.317}, "unscreened_plasma_energy_eV": 1.28, "states_at_the_fermi_level_per_eV_cm3": 3.4e+21}, "rigid_bands'_change_with_spin_orbit_coupling": {"fermi_level's_depth_eV": 0.036, "optical_mass_percent": 9}}, "band_at_the_fermi_surface": {"slope_over_the_undoped_band's": 0.97, "at_each_pair_of_k_points": [0.96, 0.97, 0.97, 0.97], "with_only_the_seven_nearest_put_down_to_the_array": 0.97, "with_the_array's_own_slowing": 0.93, "weight_kept_percent": 91, "on_the_dopant_percent": 2.2, "mostly_in_its_shell": "p", "on_the_replaced_atom_when_undoped_percent": 0.7}, "scattering_potential_for_holes_eV_ang3": 53.0}, "TASK, a meta-GGA made for band gaps": {"k_mesh": "4×4×4, shifted off Γ", "spin": "It was run without spin.", "outcome": "Each dopant gives 1 free hole to the host's valence band, or 3.8×10²⁰ cm⁻³.", "undoped_gap_eV": 0.757, "gap_change_eV": -0.046, "conduction_edge": {"shift_eV": 0.027, "weight_kept_percent": 99, "on_the_dopant_percent": 0.4}, "valence_edge": {"shift_eV": 0.074, "weight_kept_percent": 95, "on_the_dopant_percent": 1.6}, "next_valleys": [{"band": "conduction", "at": "0.33 of the way from Γ to Z", "from_the_edge_when_undoped_eV": 0.254, "change_eV": 0.002}], "free_holes": {"with_the_dopant": {"fermi_level_below_the_valence_edge_eV": 0.2, "fermi_level_below_the_conduction_edge_eV": 0.91, "optical_mass_in_electron_masses": 0.3, "unscreened_plasma_energy_eV": 1.32}, "undoped_in_a_uniform_background": {"gap_change_eV": 0.008, "fermi_level_below_the_valence_edge_eV": 0.209, "optical_mass_in_electron_masses": 0.29, "unscreened_plasma_energy_eV": 1.34}, "undoped_with_rigid_bands": {"fermi_level_below_the_valence_edge_eV": 0.209, "optical_mass_in_electron_masses": 0.29, "optical_mass_by_axis": {"across c": 0.291, "along c": 0.289}, "unscreened_plasma_energy_eV": 1.34, "states_at_the_fermi_level_per_eV_cm3": 3e+21}}, "band_at_the_fermi_surface": {"slope_over_the_undoped_band's": 0.97, "at_each_pair_of_k_points": [0.96, 0.97, 0.97, 0.97], "with_only_the_seven_nearest_put_down_to_the_array": 0.97, "with_the_array's_own_slowing": 0.93, "weight_kept_percent": 92, "on_the_dopant_percent": 2.0, "mostly_in_its_shell": "p", "on_the_replaced_atom_when_undoped_percent": 0.7}, "scattering_potential_for_holes_eV_ang3": 52.0}, "LAK, a meta-GGA made for gaps and bonding": {"k_mesh": "4×4×4, shifted off Γ", "spin": "It was run without spin.", "outcome": "Each dopant gives 1 free hole to the host's valence band, or 3.8×10²⁰ cm⁻³.", "undoped_gap_eV": 0.928, "gap_change_eV": -0.052, "conduction_edge": {"shift_eV": 0.026, "weight_kept_percent": 99, "on_the_dopant_percent": 0.4}, "valence_edge": {"shift_eV": 0.077, "weight_kept_percent": 94, "on_the_dopant_percent": 2.1}, "next_valleys": [{"band": "conduction", "at": "0.33 of the way from Γ to Z", "from_the_edge_when_undoped_eV": 0.156, "change_eV": 0.002}], "free_holes": {"with_the_dopant": {"fermi_level_below_the_valence_edge_eV": 0.171, "fermi_level_below_the_conduction_edge_eV": 1.048, "optical_mass_in_electron_masses": 0.35, "unscreened_plasma_energy_eV": 1.22}, "undoped_in_a_uniform_background": {"gap_change_eV": 0.007, "fermi_level_below_the_valence_edge_eV": 0.182, "optical_mass_in_electron_masses": 0.335, "unscreened_plasma_energy_eV": 1.25}, "undoped_with_rigid_bands": {"fermi_level_below_the_valence_edge_eV": 0.182, "optical_mass_in_electron_masses": 0.334, "optical_mass_by_axis": {"across c": 0.335, "along c": 0.333}, "unscreened_plasma_energy_eV": 1.25, "states_at_the_fermi_level_per_eV_cm3": 3.4e+21}}, "band_at_the_fermi_surface": {"slope_over_the_undoped_band's": 0.96, "at_each_pair_of_k_points": [0.95, 0.96, 0.96, 0.95], "with_only_the_seven_nearest_put_down_to_the_array": 0.96, "with_the_array's_own_slowing": 0.91, "weight_kept_percent": 88, "on_the_dopant_percent": 2.7, "mostly_in_its_shell": "p", "on_the_replaced_atom_when_undoped_percent": 0.7}, "scattering_potential_for_holes_eV_ang3": 59.0}, "no_result": {"HSE06": "It wasn't run in this cell."}, "agreement": "The methods agree on the number of free carriers. At the undoped lattice the gap narrows in r²SCAN, TASK and LAK. Against the rigid bands', the optical mass changes by no more than 8% in r²SCAN, TASK and LAK."}, "run_times": ["PBEsol relaxation of a doped cell in VASP, 12 runs (64 atoms): 230 to 423 s each on 8 vCPUs (AMD EPYC, Intel Xeon).", "r²SCAN relaxation of a doped cell in VASP, 4 runs (64 to 128 atoms): 301 to 832 s each on 32 vCPUs (AMD EPYC, Intel Xeon).", "r²SCAN relaxation of a doped cell in VASP (64 atoms): 480 s on 16 vCPUs (AMD EPYC).", "r²SCAN bands of the doped cell in VASP (128 atoms): 2,140 s on 32 vCPUs (AMD EPYC).", "r²SCAN stress of the doped cell in VASP (128 atoms): 3,499 s on 32 vCPUs (AMD EPYC).", "r²SCAN stress of the undoped cell in VASP (128 atoms): 2,917 s on 32 vCPUs (AMD EPYC).", "r²SCAN bands of the undoped cell in VASP (128 atoms): 1,319 s on 32 vCPUs (AMD EPYC).", "r²SCAN bands of the undoped cell with carriers in a uniform background in VASP (128 atoms): 1,868 s on 32 vCPUs (AMD EPYC).", "TASK bands of the doped cell in VASP (128 atoms): 2,221 s on 32 vCPUs (AMD EPYC).", "TASK bands of the undoped cell in VASP (128 atoms): 1,577 s on 32 vCPUs (AMD EPYC).", "TASK bands of the undoped cell with carriers in a uniform background in VASP (128 atoms): 1,744 s on 32 vCPUs (AMD EPYC).", "LAK bands of the doped cell in VASP (128 atoms): 2,188 s on 32 vCPUs (AMD EPYC).", "LAK bands of the undoped cell in VASP (128 atoms): 1,710 s on 32 vCPUs (AMD EPYC).", "LAK bands of the undoped cell with carriers in a uniform background in VASP (128 atoms): 1,680 s on 32 vCPUs (Intel Xeon)."]}